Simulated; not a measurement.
{"formula": "Ba2YCu4O8", "space_group": "Cmmm", "property": "the elastic constants, and the bulk, shear and Young's moduli", "method": {"name": "small strains, starting from the crystal as relaxed in vdW-DF2", "program": "VASP 6.6.1", "run_in": "vdW-DF2", "as_run": ["VASP strained the relaxed crystal, in vdW-DF2."], "by_quantity": ["bulk modulus: vdW-DF2, Hill's mean"], "in_general": "The cell is strained slightly along each independent direction, its atoms are relaxed, and the elastic constants are read from the stresses, in the ground state's own method and magnetic order. The moduli are Hill's means for a dense polycrystal at 0 K. They say how a perfect crystal gives at first, and nothing of when it yields or breaks. Our DFT code, VASP or ABINIT gives the forces and stresses, and our own scripts fit the constants to them. Outside our DFT code they also relax the atoms, and they correct VASP's stress for its cutoff."}, "notes": ["VASP strained the relaxed crystal, in vdW-DF2."], "caution": "Some of these results are doubtful; see the notes after them.", "values": {"bulk_modulus_in_GPa": 92, "shear_modulus_in_GPa": 32, "Young's_modulus_in_GPa": 86}, "structure": {"cell": {"a": 3.989, "b": 28.214, "c": 3.938}, "sites": [["Ba", "4i", 0, 0.1361, 0], ["Y", "2a", 0, 0, 0], ["Cu", "4j", 0, 0.2868, 0.5], ["Cu", "4j", 0, 0.439, 0.5], ["O", "4i", 0, 0.4489, 0], ["O", "4j", 0, 0.0516, 0.5], ["O", "4j", 0, 0.2184, 0.5], ["O", "4j", 0, 0.3534, 0.5]], "relaxed_in": "vdW-DF2", "starting_structure": "a measured one from the Crystallography Open Database"}, "notes_on_the_results": {"notes": ["Elastic constants in GPa (atoms relaxed under strains of about 2%, x along a and y in the plane of a and b): C₁₁ = 203, C₁₂ = 65.0, C₁₃ = 94.2, C₂₂ = 118, C₂₃ = 44.0, C₃₃ = 154, C₄₄ = 7.6, C₅₅ = 63.8, C₆₆ = 44.1.", "A polycrystal, by Hill's mean: bulk modulus 92.5 GPa, shear modulus 32.1 GPa, Young's modulus 86.4 GPa, Poisson's ratio 0.34. The crystal is so anisotropic that the mean is only a rough guide, since Reuss's and Voigt's bounds put the shear modulus between 23.1 and 41.2 GPa.", "A strain moves atoms by up to 0.14 Å, so a constant may depend on the strain's size."]}, "run_times": {"this_calculation": ["The learned potential PET-OMat, finite-difference Hessian to precondition DFT's relaxation, 7 runs (15 atoms): 9 to 12 s each on 4 vCPUs (AMD EPYC), summing to 79 s.", "VASP, vdW-DF2 relaxation in a fixed cell for the elastic constants, 7 runs (15 atoms, 15×15×15 k-mesh): from 2.9 h to 8.1 h (both of those: 5 steps) on 32 vCPUs, summing to 33 h.", "VASP, vdW-DF2 single point for the elastic constants (15 atoms, 15×15×15 k-mesh): 54 min on 32 vCPUs (AMD EPYC).", "Together these used 1085 vCPU-hours."]}}